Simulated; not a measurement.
{"formula": "BaSr2Ag3", "space_group": "P4/mmm", "property": "optical response and colour of a metal", "method": {"name": "r²SCAN", "program": "dft", "known_error": "In our tests on 21 metals, its reflectance near 633 nm missed the measured one by 4 percentage points in the median, but by 19 to 28 in copper, TiN and AuAl₂, and in an earlier test by 38 in VN."}, "notes": ["The spectrum is that of independent particles, without local fields or spin–orbit coupling. The free electrons' damping isn't calculated, but taken as 0.1 eV. The transitions between bands are smeared by 0.1 eV, and their lifetimes, which would smooth peaks and dips, are left out.", "A reflectance is a flat surface's at normal incidence, and the colour is that of its mirror reflection in daylight. They and ε are means over polarisations. The film is free-standing and has that mean ε, and the sunlight is AM1.5G. The sphere is far smaller than the wavelength, and a value for a range is a mean over photon energy. The dip is the lowest clear local minimum from 390 to 750 nm, and its place is only rough.", "r²SCAN puts the filled d bands of Ag too high, so any transitions from them begin too low, in a true metal by some tenths of an eV.", "The lowest plasmon is taken as the first energy at which ε₁ rises through zero with an ε₂ under 2, or under 5 if that zero is sharp. The strongest peak of energy loss can lie far higher."], "values": {"unscreened_plasma_energy_of_free_electrons_eV": 4.2, "least_unscreened_plasma_energy_over_polarisations_eV": 4.1, "polarisation_of_plasmon_and_onset": "none, as they are those of the mean ε", "lowest_plasmon_eV": 6.96, "interband_onset_eV": null, "reflectance_percent": {"450 nm": 53, "550 nm": 40, "633 nm": 35, "650 nm": 35}, "permittivity_at_633_nm": {"ε1": 1.7, "ε2": 8.2}, "dip_in_reflectance": {"wavelength_nm": 700, "reflectance_percent": 33}, "interband_ε2": {"0.5 eV": 27, "0.75 eV": 7.4, "1 eV": 5.2, "1.25 eV": 5.3, "1.5 eV": 4.1, "2 eV": 8.3, "3 eV": 7.3, "5 eV": 3.5}, "colour_CIELAB": {"L*": 70, "a*": 1, "b*": -13, "C*": 13}, "sunlight_absorbed_by_an_opaque_piece_percent": 43, "daylight_through_a_10_nm_film_percent": 41, "width_of_hyperbolic_range_eV": 0.0, "absorption_of_a_small_sphere_in_water_um2_per_um3": {"400 to 700 nm": 25, "700 to 1350 nm": 16}, "mean_interband_ε2_from_800_to_2500_nm": 7.4}, "structure": {"cell": {"a": 3.967, "c": 11.83}, "sites": [["Ba", "1a", 0, 0, 0], ["Sr", "2g", 0, 0, 0.338], ["Ag", "1d", 0.5, 0.5, 0.5], ["Ag", "2h", 0.5, 0.5, 0.1836]], "relaxed_in": "r²SCAN", "starting_structure": "a calculated one from the Alexandria database"}, "ground_state": {"method": "r²SCAN", "program": "dft", "energy_above_hull_meV_per_atom": 55, "magnetic_order": "none"}, "notes_on_the_results": {"notes": ["The free electrons' plasma energy is 4.20 eV (4.3 across c and 4.1 along c). The mean ε₁ first rises through zero at 1.71 eV, but with an ε₂ of 6.0 that is too damped to count as a plasmon. The lowest zero that is sharp, or has little loss, is the plasmon at 6.96 eV. By axis, the lowest plasmons are: 7.00 eV (a zero at 1.71 eV is too damped) across c and 6.88 eV (a zero at 1.72 eV is too damped) along c.", "Up to 8 eV, the mean ε₂ of the transitions between bands has local peaks of 12 at 2.5 eV and 3.5 at 5.1 eV. It is already over 1 at 0.3 eV, the lowest energy that is looked at, so no onset is given. A clear window, in which it stays under 1 just above the plasmon, is looked for only where the plasmon lies under 5 eV.", "At 633 nm, depending on the polarisation, it reflects 36% across c and 33% along c, a contrast of 3 points.", "Between 0.5 and 5 eV, a small sphere of it in water absorbs with its most prominent peak at 3.70 eV, where its cross-section for each volume is 106 μm² per μm³ and ε is −2.1 + 3.1i. The sphere's plasmon needs ε₁ near −3.5 and a small ε₂.", "From 4.22 eV to 4.48 eV, ε₁ is negative for one polarisation and positive for another, and that is the widest of several such stretches. But to count as hyperbolic it has to be larger in size than ε₂ in both, and no such range is 0.05 eV wide. Within that stretch it comes nearest at 4.32 eV, where ε is 0.24 + 2.9i across c and −0.60 + 2.7i along c."]}, "run_times": {"this_property": ["r²SCAN single point with independent-particle optics (6 atoms, 324 k-points, 162-point k-mesh for the optics, 112 bands, k·p interpolation between the k-points): 62 s on 4 vCPUs (AMD EPYC)."]}}